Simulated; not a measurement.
{"material": "amorphous Sn₆₃Zn₃₇ oxide", "family": "amorphous oxide semiconductors", "design": {"base": "Sn", "second": "Zn", "second_percent": 37, "third": null, "third_percent": 0, "fourth": null, "fourth_percent": 0}, "nominal_atomic_percent": {"O": 61.98, "Sn": 23.95, "Zn": 14.07}, "method": "One cell of this glass, which learned potentials quenched from the melt and DFT then relaxed. One cell's values scatter about the glass's. Springs kept the hot anions from pairing. So fast a quench leaves more disorder than a real glass has, and the composition may really crystallise or unmix. VASP then calculated the cells in r²SCAN+rVV10 at one k-point, without spin. A cell counts as relaxed if no force is over 0.15 eV/Å. A learned potential proposes how the ions follow a strain or a field, and directions in which it slides are pinned. That can leave one cell's modulus a fifth too high. The moduli are Voigt's averages, an upper bound. Neighbours are counted within 1.32 times the cation's usual distance to its three nearest anions, and their means are over the cations. The mean bond length averages each kind of bond's median. The formation energy is from the elements' crystals and molecules, whose runs had their own cutoff and k-meshes, with no correction. The electrons' responses are plain r²SCAN's. The spectrum is of independent electrons on a finer mesh, with the empty bands raised by HSE06's shift. Tauc's line is fitted where α is 30,000 to 200,000 per cm, and no gap is given where it ends well below the cells' lowest transitions. The index is at 633 nm, from ε∞ in a finite field, with that spectrum's dispersion.", "check_against_measurements": {"summary": "Against measurements on dense films and bulk glasses of oxides and oxynitrides, this method's mean error, and its root-mean-square error in a change, were: density 1% low and 5% (45 cases); Young's modulus 18% low and 21% (29 cases); index 1% high and 3% (34 cases); dielectric constant κ 3% low and 37% (76 cases); Tauc gap 13% low and 23% (31 cases, and 1 with no value). Over amorphous materials of all sorts, they were 1% high and 2% for 50 bond lengths, and 1% high and 13% for 53 coordination numbers. No formation energy or thermal conductivity was compared.", "properties": {"density": {"bar": "met", "least_change_taken_as_resolved": "12%"}, "Young's modulus": {"bar": "missed, with an error in a change of 21% (23% among films), against a bar of 11% and 64% for predicting no change", "least_change_taken_as_resolved": "26%"}, "refractive index": {"bar": "missed, with an error in a change of 4.1% among films, against a bar of 3.5% and 19% for predicting no change", "least_change_taken_as_resolved": "7%"}, "dielectric constant κ": {"bar": "missed, with an error in a change of 37% (45% among films), against a bar of 15% and 90% for predicting no change", "least_change_taken_as_resolved": "57%"}, "mean bond length": {"bar": "missed, with an error in a change of 2.7% among films, against a bar of 2% and 22% for predicting no change", "least_change_taken_as_resolved": "4%"}, "mean coordination number": {"bar": "missed, with an error in a change of 13% (15% among films), against a bar of 10% and 69% for predicting no change", "least_change_taken_as_resolved": "17%"}}}, "atoms_in_the_cell": {"O": 62, "Sn": 24, "Zn": 14}, "density_g_per_cm3": 6.3, "youngs_modulus_gpa": 102.054, "mean_coordination": 5.237, "mean_bond_length_angstrom": 2.047, "formation_energy_ev_per_atom": -1.703, "bulk_modulus_gpa": 113.472, "shear_modulus_gpa": 37.795, "failures": [], "structure_from_the_learned_potential": {"cubic_cell_side_angstrom": 10.815, "positions_angstrom": {"O": [[4.776, 1.099, 1.821], [8.284, 3.777, 10.057], [2.992, 4.644, 7.697], [7.914, 0.213, 5.914], [8.239, 9.129, 10.206], [8.447, 10.606, 3.103], [10.699, 9.892, 8.106], [5.969, 4.534, 1.195], [8.319, 7.944, 4.086], [5.608, 6.478, 3.29], [2.71, 1.942, 8.492], [1.283, 3.528, 5.536], [4.841, 10.116, 10.537], [6.648, 6.634, 10.107], [10.526, 9.718, 0.608], [4.149, 7.573, 8.67], [4.737, 10.806, 7.129], [7.122, 2.521, 3.163], [8.027, 5.899, 7.964], [0.042, 5.426, 4.056], [2.471, 0.158, 0.7], [7.535, 0.79, 0.676], [10.778, 5.821, 7.073], [4.282, 2.205, 5.517], [0.14, 8.567, 5.342], [0.277, 1.234, 9.645], [9.582, 5.782, 0.067], [2.878, 2.711, 0.207], [3.297, 8.188, 0.784], [1.634, 7.673, 7.875], [5.746, 4.398, 8.236], [3.066, 5.595, 5.244], [9.747, 2.67, 4.596], [1.964, 2.244, 3.284], [6.952, 2.434, 6.929], [5.588, 0.421, 4.167], [4.298, 3.613, 3.08], [3.105, 10.501, 3.427], [9.803, 7.386, 9.071], [10.784, 7.458, 2.219], [1.099, 7.284, 10.681], [8.219, 7.211, 1.577], [8.385, 5.367, 5.304], [8.272, 4.811, 2.562], [0.247, 10.74, 3.859], [5.833, 9.462, 2.22], [10.694, 1.495, 6.78], [0.387, 3.998, 9.515], [5.789, 4.572, 5.293], [3.465, 5.243, 10.341], [9.136, 3.647, 7.317], [2.643, 7.874, 3.449], [5.533, 1.53, 9.5], [1.921, 0.301, 5.954], [2.695, 10.121, 8.876], [10.301, 2.042, 1.521], [3.341, 8.535, 5.779], [6.401, 9.238, 8.403], [8.31, 0.864, 8.956], [2.318, 5.179, 2.131], [5.7, 7.536, 6.037], [8.588, 8.315, 6.94]], "Sn": [[9.749, 5.198, 8.875], [10.581, 8.092, 7.259], [2.374, 3.826, 9.37], [3.656, 0.93, 10.021], [1.9, 7.026, 1.746], [9.365, 6.438, 3.257], [0.719, 1.657, 4.86], [8.778, 1.514, 7.151], [4.732, 8.877, 7.274], [3.98, 9.941, 1.629], [3.919, 1.649, 3.598], [6.177, 4.345, 3.262], [7.656, 5.388, 0.56], [6.734, 0.578, 2.476], [1.83, 9.492, 4.659], [4.223, 7.063, 4.62], [7.724, 7.788, 8.774], [6.731, 10.672, 9.939], [5.918, 1.005, 5.985], [1.268, 0.547, 7.965], [10.227, 4.392, 5.66], [7.136, 4.488, 6.772], [9.886, 7.86, 0.355], [2.515, 8.248, 9.628]], "Zn": [[2.039, 6.065, 6.903], [9.826, 10.55, 9.794], [7.591, 7.225, 5.711], [9.123, 9.789, 4.72], [4.972, 5.855, 9.297], [9.924, 2.557, 10.447], [6.592, 3.059, 9.407], [10.008, 0.058, 2.039], [1.464, 1.726, 1.348], [6.828, 7.99, 2.688], [1.984, 4.458, 3.876], [3.98, 3.955, 6.204], [9.018, 2.842, 2.795], [3.863, 4.262, 1.207]]}}, "structure_relaxed_by_dft": {"cubic_cell_side_angstrom": 10.783, "positions_angstrom": {"O": [[4.748, 1.101, 1.806], [8.26, 3.773, 10.025], [2.98, 4.632, 7.68], [7.89, 0.196, 5.917], [8.209, 9.118, 10.184], [8.405, 10.583, 3.103], [10.675, 9.862, 8.078], [5.944, 4.508, 1.183], [8.301, 7.933, 4.078], [5.597, 6.461, 3.272], [2.716, 1.938, 8.452], [1.292, 3.51, 5.531], [4.843, 10.079, 10.501], [6.636, 6.614, 10.077], [10.507, 9.683, 0.623], [4.15, 7.541, 8.646], [4.713, 0.017, 7.116], [7.087, 2.511, 3.191], [7.991, 5.894, 7.93], [0.054, 5.396, 4.038], [2.454, 0.135, 0.668], [7.506, 0.826, 0.677], [10.742, 5.809, 7.059], [4.267, 2.202, 5.495], [0.145, 8.51, 5.318], [0.314, 1.226, 9.635], [9.568, 5.754, 0.083], [2.887, 2.696, 0.201], [3.295, 8.141, 0.778], [1.635, 7.647, 7.855], [5.72, 4.384, 8.202], [3.053, 5.581, 5.221], [9.704, 2.657, 4.602], [1.938, 2.229, 3.258], [6.942, 2.441, 6.873], [5.556, 0.39, 4.157], [4.268, 3.605, 3.08], [3.076, 10.464, 3.4], [9.76, 7.366, 9.056], [10.758, 7.431, 2.228], [1.086, 7.249, 10.645], [8.196, 7.189, 1.576], [8.37, 5.362, 5.275], [8.245, 4.789, 2.556], [0.22, 10.699, 3.86], [5.809, 9.437, 2.21], [10.676, 1.503, 6.771], [0.38, 3.979, 9.479], [5.769, 4.581, 5.276], [3.428, 5.255, 10.31], [9.111, 3.646, 7.303], [2.647, 7.847, 3.421], [5.524, 1.527, 9.447], [1.921, 0.291, 5.929], [2.718, 10.066, 8.823], [10.259, 2.033, 1.513], [3.324, 8.524, 5.758], [6.38, 9.23, 8.359], [8.308, 0.895, 8.944], [2.283, 5.129, 2.097], [5.673, 7.52, 6.034], [8.568, 8.313, 6.92]], "Sn": [[9.711, 5.182, 8.854], [10.552, 8.057, 7.239], [2.359, 3.813, 9.344], [3.659, 0.924, 9.981], [1.895, 6.978, 1.734], [9.336, 6.416, 3.267], [0.717, 1.648, 4.848], [8.759, 1.518, 7.126], [4.688, 8.872, 7.265], [3.958, 9.895, 1.615], [3.89, 1.639, 3.584], [6.149, 4.332, 3.256], [7.635, 5.37, 0.566], [6.7, 0.585, 2.469], [1.814, 9.452, 4.636], [4.215, 7.048, 4.607], [7.693, 7.779, 8.744], [6.726, 10.651, 9.907], [5.901, 1.006, 5.959], [1.282, 0.543, 7.939], [10.21, 4.38, 5.65], [7.114, 4.488, 6.746], [9.858, 7.831, 0.366], [2.517, 8.204, 9.604]], "Zn": [[2.038, 6.049, 6.872], [9.818, 10.509, 9.771], [7.558, 7.227, 5.7], [9.101, 9.761, 4.717], [4.956, 5.831, 9.275], [9.858, 2.52, 10.404], [6.571, 3.059, 9.385], [9.96, 0.059, 2.035], [1.444, 1.708, 1.308], [6.813, 7.979, 2.682], [1.998, 4.416, 3.852], [3.969, 3.942, 6.2], [8.99, 2.832, 2.792], [3.858, 4.242, 1.196]]}}, "run_times": ["melt and quench on the learned potential PET-MAD-S 1.6 (with VASP's single points, to correct its pressure), 5 runs (100 atoms): 2,055 to 3,223 s each on 16 vCPUs (AMD EPYC, Intel Xeon).", "r²SCAN+rVV10 relaxation in VASP, 6 runs (100 atoms): 646 to 2,107 s each on 16 vCPUs (AMD EPYC, Intel Xeon).", "r²SCAN response to a field in VASP, 4 runs (100 atoms): 1,636 to 3,310 s each on 16 vCPUs (AMD EPYC, Intel Xeon).", "r²SCAN+rVV10 force constants in VASP, 4 runs (100 atoms): 1,660 to 2,099 s each on 16 vCPUs (AMD EPYC, Intel Xeon).", "r²SCAN+rVV10 elastic constants in VASP, 6 runs (100 atoms): 2,138 to 3,453 s each on 16 vCPUs (AMD EPYC, Intel Xeon).", "HSE06 levels in VASP, 4 runs (100 atoms): 253 to 356 s each on 16 vCPUs (AMD EPYC, Intel Xeon).", "r²SCAN optical spectrum in VASP, 4 runs (100 atoms): 1,329 to 2,197 s each on 16 vCPUs (AMD EPYC, Intel Xeon).", "melt and quench on the learned potential PET-MAD-S 1.6 (100 atoms): 3,950 s on 16 vCPUs (AMD EPYC)."]}